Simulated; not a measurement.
{"material": "amorphous Sb₂₂Ge₇Te₇₁", "family": "selector and phase-change alloys", "design": {"base": "Te", "second": "Sb", "second_percent": 22, "third": "Ge", "third_percent": 7, "fourth": null, "fourth_percent": 0}, "nominal_atomic_percent": {"Ge": 7.0, "Sb": 22.0, "Te": 71.0}, "method": "One cell of this glass, which learned potentials quenched from the melt and DFT then relaxed. One cell's values scatter about the glass's. The melts were cooled under a load, which was chosen to bring six trial glasses near their measured densities. So fast a quench leaves more disorder than a real glass has, and the composition may really crystallise or unmix. VASP then calculated the cells in r²SCAN+rVV10 at one k-point, without spin. A cell counts as relaxed if no force is over 0.15 eV/Å. A learned potential proposes how the ions follow a strain or a field, and directions in which it slides are pinned. That can leave one cell's modulus a fifth too high. The moduli are Voigt's averages, an upper bound. Neighbours are counted within 0.4 Å of the sum of their covalent radii but not across four-membered rings, and their means are over the atoms. The mean bond length averages each kind of bond's median. The formation energy is from the elements' crystals and molecules, whose runs had their own cutoff and k-meshes, with no correction. The electrons' responses are plain r²SCAN's. The spectrum is of independent electrons on a finer mesh, with the empty bands raised by HSE06's shift. Tauc's line is fitted where α is 100,000 to 400,000 per cm. The index is at 1550 nm, from that spectrum alone. The index leaves out the defects' absorption, below the Tauc gap or under 0.25 eV in r²SCAN. A nearly gapless cell's index can be a fifth from the others'.", "check_against_measurements": {"summary": "Against measurements on chalcogenide films and glasses, this method's mean error, and its root-mean-square error in a change, were: density 3% low and 4% (32 cases, and 1 with no value); Young's modulus 14% low and 20% (32 cases); index 7% high and 11% (18 cases); dielectric constant κ 4% high and 24% (8 cases, and 2 with no value); Tauc gap 22% low and 29% (27 cases). Over amorphous materials of all sorts, they were 1% high and 2% for 50 bond lengths, and 1% high and 13% for 53 coordination numbers. Between like materials the Tauc gap did no better than predicting no change. There were too few cases to judge dielectric constant κ. No formation energy or thermal conductivity was compared.", "properties": {"density": {"bar": "met", "least_change_taken_as_resolved": "10%"}, "Young's modulus": {"bar": "missed, with an error in a change of 20%, against a bar of 13% and 44% for predicting no change", "least_change_taken_as_resolved": "22%"}, "refractive index": {"bar": "missed, with an error in a change of 11%, against a bar of 3.5% and 22% for predicting no change", "least_change_taken_as_resolved": "13%"}, "mean bond length": {"bar": "missed, with an error in a change of 2.7% among films, against a bar of 2% and 22% for predicting no change", "least_change_taken_as_resolved": "4%"}, "mean coordination number": {"bar": "missed, with an error in a change of 13% (15% among films), against a bar of 10% and 69% for predicting no change", "least_change_taken_as_resolved": "17%"}}, "failed": {"Tauc gap, between like materials": "an error in a change of 29%, against a bar of 9% and 24% for predicting no change"}}, "atoms_in_the_cell": {"Ge": 7, "Sb": 22, "Te": 71}, "density_g_per_cm3": 5.785, "youngs_modulus_gpa": 21.812, "mean_coordination": 2.6, "mean_bond_length_angstrom": 2.849, "formation_energy_ev_per_atom": 0.042, "refractive_index": 4.919, "tauc_gap_ev": 0.628, "bulk_modulus_gpa": 18.087, "shear_modulus_gpa": 8.396, "hse06_gap_between_levels_at_gamma_ev": 0.388, "failures": ["It gave no response to a field. Its gap in r²SCAN is under 0.25 eV, which is too narrow for a finite field."], "structure_from_the_learned_potential": {"cubic_cell_side_angstrom": 15.041, "positions_angstrom": {"Ge": [[10.479, 7.959, 7.345], [4.426, 10.075, 12.827], [11.774, 1.967, 3.112], [12.863, 2.453, 14.318], [5.119, 2.649, 11.276], [7.207, 11.544, 0.987], [5.309, 8.252, 3.574]], "Sb": [[9.441, 6.046, 14.587], [1.355, 9.565, 1.468], [1.536, 5.723, 3.65], [3.082, 1.364, 5.452], [11.66, 4.835, 5.215], [2.289, 9.316, 9.422], [5.1, 13.945, 11.806], [0.325, 3.353, 2.334], [1.103, 2.381, 12.795], [7.109, 6.083, 11.183], [10.548, 7.65, 11.392], [10.511, 11.294, 8.556], [13.054, 7.603, 2.636], [6.711, 12.091, 9.567], [5.243, 2.482, 2.153], [1.5, 13.643, 13.87], [3.203, 6.159, 12.693], [8.766, 14.906, 2.025], [0.61, 11.197, 5.937], [14.961, 3.928, 7.152], [12.613, 13.701, 12.269], [8.689, 0.67, 9.259]], "Te": [[13.535, 13.051, 5.639], [4.854, 8.469, 10.853], [9.651, 2.297, 4.695], [2.432, 12.926, 3.908], [10.892, 10.814, 12.294], [8.305, 3.321, 8.156], [9.117, 7.709, 2.094], [12.872, 13.027, 8.757], [5.747, 2.203, 4.899], [8.464, 2.148, 0.275], [13.8, 3.916, 12.393], [9.314, 6.334, 5.731], [12.357, 6.772, 8.847], [2.738, 8.806, 3.937], [2.509, 4.047, 10.567], [0.443, 7.635, 12.049], [9.087, 12.961, 10.859], [9.666, 4.836, 11.577], [4.042, 5.252, 2.238], [3.804, 0.401, 13.826], [3.065, 7.208, 7.654], [6.401, 8.231, 1.15], [12.519, 9.903, 14.511], [11.378, 10.003, 6.075], [7.78, 4.047, 2.166], [13.953, 10.27, 2.959], [9.736, 10.329, 1.175], [0.17, 1.507, 8.464], [5.817, 4.069, 9.059], [13.813, 6.8, 5.251], [13.114, 10.344, 10.062], [13.971, 2.211, 4.563], [14.748, 9.336, 7.895], [6.495, 11.514, 13.261], [14.869, 0.968, 0.155], [12.1, 6.824, 13.991], [11.992, 3.934, 1.349], [8.765, 8.681, 9.2], [11.403, 1.366, 10.361], [1.855, 13.061, 7.649], [5.801, 4.763, 13.275], [0.134, 10.023, 13.449], [2.403, 1.414, 2.673], [9.106, 13.217, 14.862], [5.673, 14.36, 1.817], [3.055, 12.004, 1.367], [10.992, 0.878, 13.385], [3.809, 0.472, 9.634], [13.488, 12.693, 14.814], [12.422, 0.828, 7.624], [5.79, 7.915, 7.358], [9.832, 15.006, 6.235], [0.219, 6.634, 1.145], [7.257, 1.094, 11.822], [2.376, 4.186, 14.683], [11.849, 4.135, 8.017], [0.55, 5.691, 9.363], [6.054, 13.404, 4.356], [6.653, 9.672, 5.301], [3.776, 11.075, 7.685], [11.733, 14.686, 2.073], [3.674, 8.483, 14.778], [8.082, 12.07, 7.087], [14.833, 13.691, 3.191], [0.211, 14.584, 11.454], [8.346, 11.961, 3.632], [2.649, 4.035, 6.195], [5.917, 14.499, 8.113], [8.199, 8.151, 13.127], [5.54, 5.851, 4.539], [2.732, 11.835, 11.828]]}}, "structure_relaxed_by_dft": {"cubic_cell_side_angstrom": 15.205, "positions_angstrom": {"Ge": [[10.576, 7.986, 7.68], [4.416, 10.242, 13.02], [11.775, 2.095, 3.013], [13.041, 2.352, 14.343], [5.13, 2.605, 11.277], [7.176, 11.998, 1.021], [5.458, 8.373, 3.594]], "Sb": [[9.46, 5.947, 14.614], [1.484, 9.703, 1.484], [1.542, 5.725, 3.821], [2.963, 1.344, 5.596], [11.698, 5.105, 5.174], [2.212, 9.249, 9.672], [5.181, 14.051, 11.744], [0.365, 3.603, 2.235], [1.231, 2.411, 13.006], [7.173, 6.146, 11.288], [10.697, 7.859, 11.732], [10.731, 11.49, 8.704], [13.176, 7.919, 2.878], [6.862, 12.235, 9.528], [5.162, 2.492, 2.246], [1.511, 13.727, 13.852], [3.259, 6.255, 12.887], [8.884, 0.018, 1.822], [0.995, 11.022, 6.272], [0.073, 4.005, 7.221], [12.87, 13.671, 12.364], [8.803, 0.633, 9.242]], "Te": [[13.614, 12.37, 5.485], [4.874, 8.492, 11.14], [9.771, 2.461, 4.754], [2.525, 13.041, 4.118], [10.938, 10.813, 12.617], [8.474, 3.388, 8.361], [9.127, 7.735, 2.226], [13.244, 13.441, 8.169], [5.694, 1.999, 4.97], [8.291, 2.168, 0.012], [14.064, 3.908, 12.548], [9.249, 6.447, 6.136], [12.457, 6.644, 9.057], [2.925, 8.981, 3.904], [2.568, 4.103, 10.758], [0.48, 7.694, 12.209], [9.173, 13.083, 10.933], [9.73, 4.888, 11.823], [4.068, 5.281, 2.394], [3.873, 0.255, 13.833], [3.088, 7.209, 7.868], [6.533, 8.297, 1.172], [12.692, 10.062, 14.78], [11.432, 9.952, 6.232], [7.634, 3.974, 2.022], [14.19, 10.56, 2.911], [10.064, 10.241, 1.55], [0.255, 1.468, 8.318], [5.932, 4.105, 9.163], [13.903, 7.014, 5.453], [13.067, 10.554, 10.447], [13.887, 2.717, 4.445], [14.825, 9.488, 8.245], [6.471, 11.734, 13.467], [15.023, 0.932, 0.138], [12.11, 6.939, 14.227], [11.909, 3.85, 1.048], [8.989, 9.118, 9.44], [11.644, 1.176, 10.314], [1.849, 13.144, 7.905], [5.848, 4.798, 13.346], [0.172, 10.082, 13.521], [2.2, 1.383, 2.844], [9.169, 13.34, 14.981], [5.715, 14.349, 1.771], [2.881, 12.287, 1.471], [11.211, 0.759, 13.164], [3.93, 0.525, 9.581], [13.622, 12.824, 15.006], [12.692, 0.813, 7.24], [5.767, 8.17, 7.429], [9.943, 0.042, 6.168], [0.102, 6.754, 1.376], [7.317, 1.043, 11.809], [2.468, 4.158, 14.953], [11.966, 4.173, 7.864], [0.603, 5.705, 9.486], [6.273, 13.49, 4.317], [6.634, 9.913, 5.369], [3.721, 11.052, 7.877], [11.782, 14.972, 1.999], [3.719, 8.603, 14.967], [8.259, 12.407, 7.081], [0.066, 14.369, 4.158], [0.14, 14.786, 11.518], [8.611, 12.023, 3.514], [2.795, 4.066, 6.266], [6.059, 14.615, 8.068], [8.259, 8.2, 13.298], [5.738, 5.927, 4.539], [2.73, 11.925, 11.827]]}}, "run_times": ["melt and quench on a learned NEP in LAMMPS, and an anneal on PET-MAD-S 1.6, 6 runs (100 atoms): 1,802 to 2,299 s each on 4 vCPUs (AMD EPYC).", "r²SCAN+rVV10 relaxation in VASP, 6 runs (100 atoms): 1,012 to 3,919 s each on 16 vCPUs (AMD EPYC, Intel Xeon).", "a step, with no result, 4 runs: 103 to 18,853 s each on 16 vCPUs (AMD EPYC, Intel Xeon).", "r²SCAN+rVV10 elastic constants in VASP, 6 runs (100 atoms): 1,135 to 2,896 s each on 16 vCPUs (AMD EPYC, Intel Xeon).", "HSE06 levels in VASP, 4 runs (100 atoms): 208 to 703 s each on 16 vCPUs (AMD EPYC, Intel Xeon).", "r²SCAN optical spectrum in VASP, 4 runs (100 atoms): 849 to 1,049 s each on 16 vCPUs (AMD EPYC)."]}